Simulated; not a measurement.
{"material": "amorphous SiO₂/largely crystalline HfO₂ with an oxide layer of 75% La and 25% P", "family": "dipole layers between amorphous silica and largely crystalline hafnia", "design": {"dopant": "La", "codopant": "P", "share": 25}, "added_cations_1e14_per_cm2": {"La": 5.44, "P": 1.81}, "method": "Learned potentials made this structure. NEP89 quenched the two films, and PET-MAD relaxed them, and then, with every mass set to 25 u, melted the middle of the stack at 5000 K, held it at 3200 K for 4.5 ps, cooled it to 1400 K in 9 ps and then to 100 K, and relaxed it. r²SCAN at 500 eV (PAW, Γ point, dipole correction) then relaxed it for up to 12 steps, towards 0.12 eV/Å. Atoms tagged 0 stayed where the potentials put them, and those tagged 2 moved as one body. The undoped stacks' and crystalline oxides' values were calculated beforehand in the DFT code, with the same PAW files. A threshold shift is the vacuum step of a blank, which is the same stack with a layer of HfO₂, less this stack's. In trials with P alone, no chain of bonds joined the silica to the hafnia in 3 of 16 cells. The shift of such a cell is that of two separate faces with the oxide between them, and not of a bonded gate stack.", "check_against_measurements": "This method missed its check: for six elements, differences between mean shifts were 0.32 V off, where 0.25 was allowed and predicting no change gives 0.44. That supports a large change's direction, and not its size. The other quantities are unchecked. No measured shift was compared for P.", "limits": "There is no silicon channel, gate metal or fixed charge, and the layer was put at the interface by hand. The potentials have no explicit long-range electrostatics. PET-MAD's energies favour large dipoles more than r²SCAN's do, so it probably exaggerates differences between layers. The slab's free faces can set its gap. The melt's height is fixed by an assumed volume for each oxide, which the added thickness mostly repeats.", "note": "This is one small glass. Its step scatters from glass to glass by 0.6 to 1.2 V, depending on the layer, so only the mean of many is a prediction. A state's shares are as the DFT code divides it among the atoms, and another division would give other shares.", "zero_of_the_shifts": "The blank only adds HfO₂ to HfO₂, which should shift nothing, yet its vacuum step lies 0.26 ± 0.05 V from that of the stack with no layer, for an unknown cause. So the zero of these shifts is unsure by about that much, and those from the blank were mostly more negative than the measured ones.", "threshold_shift_of_all_cells_V": {"mean": -0.515, "standard_error": 0.074, "cells": 128, "mean_from_the_stack_with_no_layer": -0.25}, "r2SCAN": {"vacuum_step_hafnia_less_silica_eV": -0.389, "slab_gap_eV": 4.213, "highest_filled_state_shares": {"O": 0.96, "Si": 0.0, "Hf": 0.04, "La": 0.0, "P": 0.0}, "lowest_empty_state_shares": {"O": 0.41, "Si": 0.0, "Hf": 0.51, "La": 0.07, "P": 0.0}, "threshold_shift_V": -0.618, "largest_force_left_eV_per_angstrom": 0.109, "dopants": {"La": {"effective_coordination_number": 4.56, "oxygen_bond_angstrom": 2.38, "share_of_its_oxygens_on_Si": 0.14, "share_of_its_oxygens_on_Hf": 0.67}, "P": {"effective_coordination_number": 3.84, "oxygen_bond_angstrom": 1.532, "share_of_its_oxygens_on_Si": 0.0, "share_of_its_oxygens_on_Hf": 0.43}}, "Si_O_Si_bridges": 46, "oxygens_on_one_Si": 4, "O_O_bonds": 0}, "structure_from_the_learned_potentials": {"cell_angstrom": [10.5, 10.5, 30.0], "elements": "O Si O Si O O O O O O Si O Si O O O O Si O Si O O O Si O O Si O O O O Si Si Si O O Si O Si O O O O O O O Si Si Si O Si O Si Si O Si O O O O Si O Si Si O O O O O O Si O O Hf O O Hf Hf Hf Hf O Hf O O Hf O Hf Hf Hf Hf O Hf O O O Hf O O Hf Hf O O O O O O O O O O O Hf Hf O O O O O Hf O Hf Hf O Hf Hf O O O Hf O O O O O O O Hf O O O O O O O O O La O O P O O La La O La P O O O O La La O O O", "tags": "0111001110100100101001000110011000001110001100011101000001111011111110112112122221121222211112211221122221221212112122212112111222211211111212111111111111111111111111", "positions_angstrom": [[3.092, 1.121, 7.796], [10.385, 7.511, 12.11], [5.261, 5.994, 10.076], [6.036, 8.905, 11.017], [2.183, 6.984, 6.004], [3.866, 6.94, 8.045], [1.706, 1.75, 10.227], [10.21, 7.647, 10.494], [4.28, 0.848, 10.401], [9.058, 6.115, 8.714], [3.38, 9.977, 10.478], [5.565, 9.463, 7.637], [1.804, 0.98, 8.761], [0.238, 5.027, 10.273], [3.583, 2.873, 5.981], [0.832, 9.074, 6.643], [9.021, 1.776, 10.669], [8.568, 6.41, 7.203], [2.25, 9.946, 9.338], [7.041, 9.083, 8.199], [3.903, 4.361, 8.278], [2.582, 10.201, 11.899], [1.005, 6.893, 8.316], [4.42, 4.039, 6.764], [9.868, 6.897, 6.314], [6.303, 7.603, 11.938], [5.718, 1.192, 11.032], [9.535, 0.22, 5.635], [8.294, 2.97, 8.264], [9.834, 8.635, 13.042], [4.458, 8.772, 10.551], [8.001, 0.454, 6.167], [0.483, 0.132, 6.369], [3.167, 1.306, 6.19], [6.786, 10.088, 5.43], [8.024, 4.979, 6.58], [2.492, 6.215, 11.808], [5.715, 4.997, 12.382], [6.684, 3.758, 12.159], [7.524, 7.674, 7.445], [7.779, 2.079, 5.989], [0.487, 0.898, 7.816], [7.048, 8.881, 9.777], [10.129, 3.357, 12.392], [7.997, 10.326, 7.697], [5.934, 3.531, 6.971], [3.774, 6.914, 6.4], [7.921, 2.577, 9.795], [1.827, 1.214, 11.84], [1.556, 7.476, 12.257], [7.532, 3.424, 6.913], [3.911, 6.678, 12.427], [3.947, 5.738, 9.152], [5.308, 9.598, 6.04], [4.627, 8.132, 5.689], [0.841, 7.464, 6.792], [4.285, 0.281, 5.623], [6.614, 1.606, 9.754], [6.232, 10.319, 11.778], [9.838, 6.007, 12.472], [9.55, 1.846, 12.226], [4.343, 5.45, 5.936], [10.438, 6.416, 9.456], [5.318, 6.339, 11.67], [7.496, 3.851, 10.749], [1.753, 4.904, 12.389], [2.553, 2.073, 12.968], [2.744, 5.936, 10.226], [7.492, 3.792, 13.52], [1.712, 0.873, 5.558], [0.191, 4.752, 11.891], [5.776, 2.378, 12.133], [3.717, 3.104, 22.564], [9.094, 10.067, 20.272], [8.451, 3.411, 16.082], [8.917, 8.351, 24.518], [3.218, 6.603, 20.327], [10.214, 3.1, 24.146], [2.303, 8.352, 23.046], [4.966, 3.1, 24.148], [6.438, 10.1, 22.756], [0.696, 0.11, 17.338], [2.385, 0.012, 18.371], [8.966, 6.599, 22.561], [3.125, 10.258, 20.132], [8.917, 1.353, 24.518], [10.214, 6.599, 24.146], [10.215, 10.099, 24.147], [7.551, 1.35, 23.043], [5.476, 3.809, 17.789], [5.15, 6.598, 19.968], [7.666, 3.091, 20.194], [7.142, 2.471, 18.301], [8.966, 10.099, 22.561], [3.668, 8.353, 24.522], [7.206, 2.41, 14.918], [0.693, 2.328, 17.33], [3.668, 4.857, 24.522], [2.302, 4.853, 23.047], [7.092, 6.493, 19.832], [7.43, 8.171, 15.907], [0.858, 4.85, 24.569], [3.668, 1.353, 24.521], [8.918, 4.852, 24.519], [1.189, 6.602, 22.758], [8.554, 1.4, 13.41], [8.968, 3.1, 22.56], [6.111, 8.349, 24.566], [2.356, 1.55, 20.841], [6.439, 3.1, 22.758], [4.003, 0.007, 15.25], [4.965, 10.099, 24.148], [4.013, 2.891, 20.523], [10.398, 8.68, 20.111], [6.11, 1.35, 24.569], [7.503, 10.015, 18.938], [1.188, 3.1, 22.759], [1.189, 10.102, 22.758], [7.552, 4.85, 23.043], [2.586, 8.433, 20.887], [2.301, 1.352, 23.047], [0.146, 7.349, 18.708], [9.265, 0.549, 16.583], [7.551, 8.351, 23.043], [6.185, 10.04, 20.379], [7.704, 4.986, 20.923], [10.014, 0.788, 19.1], [3.717, 10.101, 22.563], [4.965, 6.599, 24.147], [6.438, 6.6, 22.756], [3.717, 6.603, 22.562], [5.511, 2.962, 15.941], [1.335, 0.216, 15.407], [0.86, 8.35, 24.57], [7.392, 8.397, 20.904], [4.836, 1.042, 20.528], [9.144, 2.26, 17.569], [8.719, 6.915, 18.588], [9.386, 3.48, 19.25], [0.86, 1.35, 24.57], [2.879, 4.644, 20.882], [6.11, 4.849, 24.568], [7.624, 1.178, 20.942], [4.77, 9.356, 19.23], [0.359, 8.625, 17.18], [3.621, 3.201, 18.527], [5.766, 9.661, 16.754], [0.462, 5.467, 17.348], [5.73, 3.678, 19.952], [3.535, 6.675, 16.836], [1.587, 4.238, 15.413], [3.018, 7.038, 18.217], [2.833, 2.136, 15.23], [8.244, 6.134, 16.353], [6.868, 0.481, 15.28], [8.802, 9.754, 14.721], [0.977, 5.524, 15.878], [4.263, 5.357, 16.806], [4.235, 7.835, 16.137], [0.316, 0.845, 12.292], [2.219, 6.605, 15.872], [1.179, 3.796, 19.15], [2.598, 9.071, 14.494], [10.385, 6.192, 15.089], [1.223, 6.089, 19.778], [6.736, 5.38, 18.049]]}, "structure_after_r2SCAN": {"cell_angstrom": [10.5, 10.5, 30.0], "elements": "O Si O Si O O O O O O Si O Si O O O O Si O Si O O O Si O O Si O O O O Si Si Si O O Si O Si O O O O O O O Si Si Si O Si O Si Si O Si O O O O Si O Si Si O O O O O O Si O O Hf O O Hf Hf Hf Hf O Hf O O Hf O Hf Hf Hf Hf O Hf O O O Hf O O Hf Hf O O O O O O O O O O O Hf Hf O O O O O Hf O Hf Hf O Hf Hf O O O Hf O O O O O O O Hf O O O O O O O O O La O O P O O La La O La P O O O O La La O O O", "tags": "0111001110100100101001000110011000001110001100011101000001111011111110112112122221121222211112211221122221221212112122212112111222211211111212111111111111111111111111", "positions_angstrom": [[3.092, 1.121, 7.796], [10.376, 7.358, 12.095], [5.274, 5.954, 10.058], [6.074, 8.859, 11.008], [2.183, 6.984, 6.004], [3.866, 6.94, 8.045], [1.729, 1.71, 10.234], [10.27, 7.548, 10.489], [4.329, 0.831, 10.426], [9.058, 6.115, 8.714], [3.436, 9.948, 10.429], [5.565, 9.463, 7.637], [1.804, 0.98, 8.761], [0.288, 4.923, 10.167], [3.583, 2.873, 5.981], [0.832, 9.074, 6.643], [9.139, 1.699, 10.505], [8.568, 6.41, 7.203], [2.295, 9.938, 9.294], [7.041, 9.083, 8.199], [3.903, 4.361, 8.278], [2.634, 10.1, 11.847], [1.005, 6.893, 8.316], [4.42, 4.039, 6.764], [9.868, 6.897, 6.314], [6.328, 7.543, 11.912], [5.769, 1.151, 11.076], [9.535, 0.22, 5.635], [8.294, 2.97, 8.264], [9.622, 8.406, 12.95], [4.514, 8.74, 10.491], [8.001, 0.454, 6.167], [0.483, 0.132, 6.369], [3.167, 1.306, 6.19], [6.786, 10.088, 5.43], [8.024, 4.979, 6.58], [2.512, 6.198, 11.803], [5.704, 4.921, 12.34], [6.769, 3.748, 12.159], [7.524, 7.674, 7.445], [7.779, 2.079, 5.989], [0.487, 0.898, 7.816], [7.092, 8.866, 9.771], [10.26, 3.216, 12.261], [7.997, 10.326, 7.697], [5.934, 3.531, 6.971], [3.774, 6.914, 6.4], [7.96, 2.524, 9.778], [1.894, 1.115, 11.837], [1.54, 7.401, 12.323], [7.532, 3.424, 6.913], [3.935, 6.663, 12.416], [3.947, 5.738, 9.152], [5.308, 9.598, 6.04], [4.627, 8.132, 5.689], [0.841, 7.464, 6.792], [4.285, 0.281, 5.623], [6.657, 1.556, 9.785], [6.251, 10.257, 11.796], [9.884, 5.825, 12.402], [9.648, 1.736, 12.055], [4.343, 5.45, 5.936], [10.461, 6.348, 9.43], [5.336, 6.287, 11.653], [7.569, 3.795, 10.741], [1.83, 4.824, 12.283], [2.654, 1.982, 12.909], [2.749, 5.994, 10.209], [7.633, 3.889, 13.474], [1.712, 0.873, 5.558], [0.284, 4.626, 11.785], [5.91, 2.329, 12.188], [4.321, 2.866, 22.309], [9.791, 9.929, 20.075], [8.911, 3.178, 15.775], [9.522, 8.113, 24.263], [3.736, 6.35, 20.074], [10.818, 2.861, 23.892], [2.907, 8.114, 22.791], [5.57, 2.862, 23.893], [7.042, 9.862, 22.501], [1.226, -0.145, 17.268], [3.053, -0.17, 18.097], [9.571, 6.361, 22.306], [3.774, 10.014, 19.868], [9.521, 1.115, 24.263], [10.818, 6.361, 23.891], [10.82, 9.861, 23.892], [8.155, 1.112, 22.788], [5.906, 3.648, 17.592], [5.652, 6.322, 19.638], [8.15, 2.876, 19.921], [7.629, 2.289, 18.029], [9.57, 9.861, 22.306], [4.272, 8.115, 24.267], [7.47, 2.329, 14.753], [1.221, 2.125, 17.048], [4.272, 4.618, 24.268], [2.906, 4.615, 22.792], [7.624, 6.276, 19.519], [7.84, 8.123, 15.695], [1.463, 4.612, 24.314], [4.272, 1.115, 24.266], [9.522, 4.614, 24.264], [1.793, 6.364, 22.503], [8.582, 1.345, 13.179], [9.572, 2.862, 22.305], [6.715, 8.111, 24.312], [2.948, 1.277, 20.604], [7.044, 2.861, 22.503], [4.376, -0.204, 15.076], [5.57, 9.861, 23.893], [4.548, 2.636, 20.282], [10.985, 8.478, 19.729], [6.714, 1.112, 24.314], [8.233, 9.825, 18.772], [1.793, 2.862, 22.504], [1.793, 9.864, 22.503], [8.156, 4.612, 22.788], [3.192, 8.207, 20.624], [2.905, 1.113, 22.792], [0.701, 7.063, 18.393], [9.783, 0.27, 16.651], [8.155, 8.113, 22.788], [6.856, 9.815, 20.135], [8.228, 4.777, 20.633], [10.798, 0.684, 19.041], [4.321, 9.863, 22.308], [5.569, 6.361, 23.892], [7.042, 6.362, 22.501], [4.322, 6.365, 22.308], [5.795, 2.784, 15.774], [1.659, 0.018, 15.255], [1.464, 8.112, 24.316], [7.906, 8.097, 20.653], [5.447, 0.814, 20.24], [9.645, 2.113, 17.276], [9.252, 6.674, 18.245], [9.864, 3.253, 18.974], [1.464, 1.111, 24.316], [3.421, 4.399, 20.655], [6.714, 4.611, 24.314], [8.216, 0.985, 20.702], [5.435, 9.132, 18.975], [1.078, 8.385, 16.915], [4.075, 2.984, 18.315], [6.091, 9.516, 16.544], [1.071, 5.174, 17.149], [6.224, 3.484, 19.701], [3.954, 6.462, 16.614], [1.954, 4.054, 15.05], [3.409, 6.853, 17.978], [3.101, 1.962, 15.184], [8.541, 6.043, 15.948], [7.33, 0.438, 15.295], [9.231, 9.8, 14.641], [1.424, 5.304, 15.656], [4.68, 5.148, 16.63], [4.688, 7.6, 15.919], [0.371, 0.696, 12.242], [2.688, 6.36, 15.606], [1.662, 3.5, 19.029], [2.923, 8.842, 14.438], [10.798, 6.042, 14.979], [1.713, 5.831, 19.574], [7.216, 5.195, 17.722]]}, "run_times": ["melt and quench of 2 cells with the learned potential PET-MAD, 64 runs (166 atoms): 2,518 to 6,995 s each on 4 vCPUs (AMD EPYC, Intel Xeon).", "r²SCAN relaxation, 128 runs (166 atoms): 120 to 967 s each on 16 vCPUs (AMD EPYC, Intel Xeon).", "HSE06 single point, 4 runs (166 atoms): 465 to 1,938 s each on 16 vCPUs (AMD EPYC, Intel Xeon)."]}